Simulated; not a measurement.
{"material": "amorphous Zn₀.₆Hf₀.₄O₁.₄ on Si", "family": "amorphous insulators on silicon, germanium and other cubic channels", "design": {"channel": "Si", "host": "Zn", "guest": "Hf", "share": 0.4, "nitrogen": 0}, "what": "one cell of amorphous Zn₀.₆Hf₀.₄O₁.₄", "formula": "Hf20Zn30O70", "method": "Quenched from the melt with the learned potential PET-MAD, which also gave the vibrations, and relaxed with its cell in r²SCAN (our DFT code). The gap with vibrations is from one snapshot, so its difference from the gap at rest is noisy. A gap is at Γ. It passes over one filled level for every 20 anions, and up to as many empty ones that are spread over fewer than ten atoms. The optical permittivity is from r²SCAN in VASP.", "check_against_measurements": {"summary": "This method failed its check, against internal photoemission from one group on 12 channels and photoemission from seven groups on silicon. Between channels, a change in the insulator's conduction edge over the channel's valence edge was 0.68 eV off (root mean square), where 0.5 was allowed and predicting no change gives 0.70. A change of insulator was 0.69 eV off for electrons, against 0.64, and 0.87 for holes, against 0.92. Without silica, both were about twice as far off as predicting no change. Against internal photoemission, the conduction edges of insulators other than silica lay 0.5 eV too low on silicon, on average, and 0.5 eV too high on germanium. Barriers for holes were 0.7 eV too high on average, and Al₂O₃'s and HfO₂'s on silicon 0.9 to 2.3 eV too high. Nine of the alloy channels weren't compared, SiGe among them. The channel's gap, which the barrier for electrons subtracts, is unchecked, as are the density, the permittivity and the bonds.", "properties": {}}, "caveats": ["By our own rule, a cell is partly crystallised if its cations' strongest Bragg peak is over half a perfect crystal's. Glassy ones have 0.15 to 0.4 of it, and some lie between.", "The hybrid's gaps of these glasses can miss those of real films by about 2 eV either way. Silica's is 9.9 eV against a measured 8.9 (Afanas'ev and Stesmans, 2000)."], "quench_ps": 15.3, "partly_crystallised": false, "density_g_cm3": 7.258, "optical_permittivity_zz": 4.026, "gap_ev": {"r2scan": 2.828, "hse06": 4.011, "dielectric_dependent_pbe0": 4.733, "dielectric_dependent_pbe0_with_vibrations": 4.593}, "cations": {"Hf": {"anions_around": 6.0, "median_bond_angstrom": 2.085}, "Zn": {"anions_around": 4.267, "median_bond_angstrom": 2.014}}, "largest_force_left_ev_angstrom": 0.023, "structure_from_learned_potential": {"lattice_angstrom": [[11.526, 0.0, 0.0], [0.0, 11.526, 0.0], [0.0, 0.0, 11.526]], "sites_fractional": [["O", 0.0818, 0.8527, 0.2959], ["O", 0.1091, 0.2282, 0.1229], ["Zn", 0.6235, 0.0568, 0.8307], ["O", 0.537, 0.9786, 0.1533], ["O", 0.3473, 0.4797, 0.802], ["Zn", 0.4109, 0.6663, 0.1812], ["Hf", 0.7878, 0.9904, 0.422], ["O", 0.238, 0.4346, 0.4761], ["O", 0.7747, 0.929, 0.1376], ["Zn", 0.8673, 0.3381, 0.0235], ["O", 0.7723, 0.1072, 0.8033], ["O", 0.8568, 0.8209, 0.358], ["Zn", 0.5234, 0.0553, 0.4019], ["O", 0.7798, 0.5775, 0.227], ["Hf", 0.4382, 0.8598, 0.8393], ["O", 0.9724, 0.7569, 0.1173], ["Hf", 0.0599, 0.2246, 0.7808], ["O", 0.0367, 0.4988, 0.604], ["O", 0.5413, 0.6978, 0.5897], ["Hf", 0.9978, 0.643, 0.6948], ["Hf", 0.192, 0.3806, 0.1644], ["Zn", 0.918, 0.4497, 0.2353], ["Hf", 0.6218, 0.8443, 0.0926], ["Zn", 0.2076, 0.4773, 0.6491], ["Hf", 0.8854, 0.0384, 0.6728], ["O", 0.5023, 0.4456, 0.5965], ["O", 0.9512, 0.9609, 0.5201], ["O", 0.3164, 0.2987, 0.2583], ["Hf", 0.5494, 0.7299, 0.4097], ["O", 0.1722, 0.3431, 0.7352], ["Zn", 0.652, 0.0907, 0.168], ["O", 0.7959, 0.8815, 0.6929], ["O", 0.5896, 0.8151, 0.7768], ["Zn", 0.2839, 0.7856, 0.596], ["O", 0.8776, 0.4618, 0.4282], ["Hf", 0.1324, 0.0751, 0.0093], ["Zn", 0.6547, 0.4557, 0.5186], ["O", 0.3769, 0.2319, 0.7122], ["O", 0.108, 0.5919, 0.8237], ["O", 0.3802, 0.7584, 0.4409], ["Zn", 0.9938, 0.194, 0.2502], ["Zn", 0.2904, 0.8825, 0.3605], ["Zn", 0.849, 0.6342, 0.0826], ["Zn", 0.0561, 0.804, 0.9696], ["O", 0.855, 0.2945, 0.197], ["Zn", 0.4751, 0.3272, 0.2905], ["O", 0.1681, 0.6856, 0.0345], ["O", 0.4894, 0.132, 0.5434], ["O", 0.5876, 0.5699, 0.819], ["O", 0.2946, 0.786, 0.2156], ["Zn", 0.7193, 0.2682, 0.293], ["O", 0.4612, 0.2915, 0.9469], ["Zn", 0.798, 0.2778, 0.7744], ["Hf", 0.9331, 0.9046, 0.2131], ["Zn", 0.6465, 0.8349, 0.6183], ["O", 0.9647, 0.3329, 0.8804], ["O", 0.7338, 0.3676, 0.9061], ["O", 0.9786, 0.0951, 0.8813], ["O", 0.944, 0.4928, 0.0614], ["O", 0.1918, 0.9072, 0.4952], ["Zn", 0.6229, 0.5188, 0.2551], ["Hf", 0.8402, 0.0276, 0.9729], ["O", 0.6151, 0.3782, 0.3678], ["Zn", 0.5703, 0.5828, 0.9838], ["O", 0.8464, 0.6376, 0.7845], ["O", 0.9042, 0.8618, 0.9058], ["O", 0.3603, 0.7025, 0.8103], ["O", 0.3052, 0.6115, 0.5977], ["O", 0.9278, 0.6895, 0.5326], ["O", 0.6908, 0.9309, 0.9361], ["Zn", 0.1125, 0.057, 0.5108], ["O", 0.0724, 0.3775, 0.2967], ["O", 0.6769, 0.6102, 0.4367], ["O", 0.157, 0.6773, 0.4198], ["Zn", 0.1547, 0.9282, 0.7482], ["Hf", 0.4621, 0.5847, 0.6987], ["O", 0.4094, 0.5943, 0.0344], ["O", 0.6773, 0.1021, 0.3387], ["Hf", 0.1311, 0.6977, 0.2093], ["O", 0.2011, 0.1839, 0.8924], ["O", 0.4613, 0.5735, 0.3293], ["O", 0.9274, 0.2329, 0.6596], ["O", 0.7534, 0.4059, 0.6527], ["Zn", 0.1896, 0.2986, 0.4108], ["Hf", 0.2758, 0.5962, 0.9263], ["Hf", 0.305, 0.5873, 0.4149], ["O", 0.9824, 0.0179, 0.0879], ["Zn", 0.9034, 0.3844, 0.5761], ["Hf", 0.6082, 0.3082, 0.0229], ["Hf", 0.0406, 0.8136, 0.4708], ["Hf", 0.3201, 0.3105, 0.8477], ["O", 0.2548, 0.0361, 0.1207], ["O", 0.9077, 0.0552, 0.3093], ["O", 0.1377, 0.151, 0.3779], ["Zn", 0.4774, 0.2864, 0.5905], ["Hf", 0.8414, 0.6329, 0.3836], ["O", 0.3816, 0.0169, 0.329], ["O", 0.7095, 0.7013, 0.9998], ["Zn", 0.0466, 0.4736, 0.9277], ["O", 0.4624, 0.8302, 0.0062], ["O", 0.08, 0.0665, 0.6773], ["O", 0.6065, 0.4633, 0.0956], ["O", 0.2315, 0.5461, 0.24], ["O", 0.4707, 0.0329, 0.8259], ["Hf", 0.7608, 0.7868, 0.844], ["Zn", 0.3776, 0.9277, 0.1396], ["O", 0.09, 0.7877, 0.6587], ["O", 0.2115, 0.4314, 0.9942], ["O", 0.3235, 0.9145, 0.7017], ["Zn", 0.2706, 0.1223, 0.2638], ["O", 0.6326, 0.886, 0.4553], ["O", 0.5724, 0.2449, 0.1816], ["Zn", 0.0594, 0.5081, 0.4259], ["Zn", 0.4, 0.0684, 0.6715], ["Zn", 0.7351, 0.5027, 0.7903], ["O", 0.7304, 0.1591, 0.0296], ["O", 0.5725, 0.7438, 0.2299], ["O", 0.1604, 0.9244, 0.9155], ["O", 0.9965, 0.6079, 0.2926], ["O", 0.7691, 0.0843, 0.5608]]}, "structure_after_r2scan": {"lattice_angstrom": [[11.527, -0.061, 0.167], [-0.061, 11.457, 0.168], [0.167, 0.168, 11.528]], "sites_fractional": [["O", 0.0717, 0.8414, 0.2964], ["O", 0.1017, 0.2307, 0.1285], ["Zn", 0.6496, 0.0419, 0.7904], ["O", 0.5452, 0.0074, 0.127], ["O", 0.3474, 0.4778, 0.8089], ["Zn", 0.4114, 0.6754, 0.1835], ["Hf", 0.7867, 0.9887, 0.4279], ["O", 0.2918, 0.4098, 0.4814], ["O", 0.7714, 0.9299, 0.1312], ["Zn", 0.8661, 0.3259, 0.0307], ["O", 0.7916, 0.1159, 0.806], ["O", 0.8404, 0.8172, 0.3626], ["Zn", 0.5219, 0.0453, 0.3918], ["O", 0.7635, 0.5778, 0.2373], ["Hf", 0.4373, 0.8576, 0.8233], ["O", 0.9631, 0.7521, 0.1159], ["Hf", 0.0696, 0.2267, 0.7792], ["O", 0.0419, 0.4899, 0.6014], ["O", 0.5176, 0.7262, 0.5965], ["Hf", 0.9977, 0.633, 0.6948], ["Hf", 0.1952, 0.3745, 0.1754], ["Zn", 0.9167, 0.4491, 0.241], ["Hf", 0.6134, 0.8609, 0.081], ["Zn", 0.2047, 0.4855, 0.6697], ["Hf", 0.8911, 0.0467, 0.6663], ["O", 0.5049, 0.4605, 0.5992], ["O", 0.9516, 0.9533, 0.5225], ["O", 0.3187, 0.2882, 0.2578], ["Hf", 0.5458, 0.738, 0.4105], ["O", 0.1982, 0.3265, 0.7162], ["Zn", 0.673, 0.0964, 0.1744], ["O", 0.7764, 0.8983, 0.693], ["O", 0.5898, 0.785, 0.801], ["Zn", 0.2906, 0.7863, 0.5941], ["O", 0.8616, 0.4587, 0.4358], ["Hf", 0.134, 0.079, 0.0147], ["Zn", 0.6603, 0.4482, 0.5282], ["O", 0.4127, 0.2222, 0.7089], ["O", 0.1134, 0.5778, 0.8163], ["O", 0.3734, 0.7526, 0.4348], ["Zn", 0.9942, 0.1896, 0.263], ["Zn", 0.2833, 0.872, 0.349], ["Zn", 0.836, 0.6298, 0.0885], ["Zn", 0.0506, 0.8093, 0.9719], ["O", 0.8609, 0.293, 0.2191], ["Zn", 0.475, 0.2799, 0.3252], ["O", 0.1571, 0.6801, 0.0307], ["O", 0.4386, 0.1731, 0.4769], ["O", 0.5806, 0.5532, 0.8216], ["O", 0.2838, 0.7839, 0.2074], ["Zn", 0.7209, 0.2729, 0.3103], ["O", 0.4643, 0.2812, 0.9508], ["Zn", 0.8107, 0.2867, 0.7865], ["Hf", 0.9236, 0.8944, 0.2136], ["Zn", 0.62, 0.8587, 0.6291], ["O", 0.9699, 0.3397, 0.869], ["O", 0.7355, 0.3708, 0.9161], ["O", 0.9915, 0.1104, 0.8974], ["O", 0.9305, 0.4863, 0.0644], ["O", 0.1931, 0.8999, 0.4904], ["Zn", 0.6085, 0.5037, 0.2597], ["Hf", 0.8474, 0.0321, 0.9732], ["O", 0.6103, 0.3749, 0.3829], ["Zn", 0.5705, 0.5893, 0.9828], ["O", 0.8469, 0.6399, 0.7877], ["O", 0.9081, 0.8723, 0.8949], ["O", 0.3538, 0.7067, 0.8085], ["O", 0.3026, 0.6087, 0.5996], ["O", 0.9276, 0.6802, 0.5342], ["O", 0.6936, 0.942, 0.9264], ["Zn", 0.1169, 0.049, 0.5168], ["O", 0.0793, 0.377, 0.3169], ["O", 0.6677, 0.6218, 0.4561], ["O", 0.1526, 0.6621, 0.4223], ["Zn", 0.1533, 0.9217, 0.7538], ["Hf", 0.4637, 0.5892, 0.702], ["O", 0.4091, 0.6125, 0.0328], ["O", 0.6796, 0.1012, 0.3434], ["Hf", 0.1275, 0.6911, 0.2072], ["O", 0.2116, 0.1876, 0.8933], ["O", 0.465, 0.5818, 0.3275], ["O", 0.9429, 0.2314, 0.6554], ["O", 0.7598, 0.4049, 0.6632], ["Zn", 0.1996, 0.2961, 0.4187], ["Hf", 0.2748, 0.5934, 0.9329], ["Hf", 0.3074, 0.5783, 0.4176], ["O", 0.9853, 0.0071, 0.0898], ["Zn", 0.9047, 0.3766, 0.5756], ["Hf", 0.606, 0.3104, 0.0313], ["Hf", 0.0416, 0.8066, 0.4735], ["Hf", 0.3386, 0.3008, 0.8373], ["O", 0.2519, 0.0421, 0.1282], ["O", 0.906, 0.0459, 0.3085], ["O", 0.1381, 0.1488, 0.3857], ["Zn", 0.424, 0.32, 0.5641], ["Hf", 0.8285, 0.6306, 0.3894], ["O", 0.387, 0.0002, 0.3135], ["O", 0.706, 0.7082, 0.0026], ["Zn", 0.0458, 0.4729, 0.94], ["O", 0.4523, 0.8647, 0.9917], ["O", 0.0797, 0.0609, 0.6825], ["O", 0.5957, 0.4658, 0.0965], ["O", 0.232, 0.5429, 0.2433], ["O", 0.5264, 0.9882, 0.712], ["Hf", 0.7631, 0.7899, 0.8424], ["Zn", 0.3842, 0.9474, 0.1338], ["O", 0.0867, 0.781, 0.6609], ["O", 0.2081, 0.4354, 0.0074], ["O", 0.318, 0.924, 0.6957], ["Zn", 0.2712, 0.1161, 0.2749], ["O", 0.62, 0.8997, 0.4544], ["O", 0.5818, 0.2475, 0.1938], ["Zn", 0.0504, 0.5096, 0.4275], ["Zn", 0.4052, 0.0752, 0.6307], ["Zn", 0.734, 0.5031, 0.7965], ["O", 0.7572, 0.1734, 0.0384], ["O", 0.5582, 0.7734, 0.2294], ["O", 0.162, 0.9289, 0.9203], ["O", 0.9864, 0.6023, 0.2921], ["O", 0.7793, 0.0985, 0.555]]}, "run_times": ["r²SCAN and HSE06 on the channel's crystal in our DFT code (8 atoms): 26 s on 16 vCPUs (Intel Xeon).", "melt, quench and vibrations of the glass with PET-MAD, 6 runs (120 atoms): 1,424 to 3,411 s each on 4 vCPUs (AMD EPYC, Intel Xeon).", "r²SCAN relaxation of the glass in our DFT code, 6 runs (120 atoms): 256 to 557 s each on 16 vCPUs (AMD EPYC, Intel Xeon).", "levels of the glass in our DFT code, once with HSE06 and twice with dielectric-dependent PBE0, 6 runs (120 atoms): 662 to 1,218 s each on 16 vCPUs (AMD EPYC, Intel Xeon).", "melt and quench of the insulator on the channel with PET-MAD, 10 runs (236 atoms): 957 to 4,387 s each on 16 vCPUs (AMD EPYC, Intel Xeon).", "r²SCAN relaxation of the stack in our DFT code, 10 runs (236 atoms): 171 to 645 s each on 16 vCPUs (AMD EPYC, Intel Xeon)."]}